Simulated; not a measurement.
{"formula": "HfCoSi", "space_group": "Pnma", "property": "dilute substitutional solute", "of": {"solute": "Fe"}, "method": {"name": "r²SCAN supercell, relaxed in a fixed cell and corrected for its strain", "program": "dft", "known_error": "In pure non-magnetic metals, plain r²SCAN missed 22 measured heats of solution by 0.13 eV on average and up to 0.5, 32 changes of volume by 0.6 Å³ and up to 3.8, with transition metals' the worst, and 18 bindings with a vacancy by 0.07 eV and up to 0.2, and all three heats at saturation were 0.3 to 0.7 eV too high; no compound was checked; no magnet was checked in this functional."}, "notes": ["One atom of Fe took the place of one of Co or Hf or Si in a ferromagnetic supercell of 48 atoms that repeats every 9.5 Å, and the atoms were relaxed in the fixed cell. Each of three unlike sites was calculated.", "The values leave out spin–orbit coupling.", "The remaining notes are on the crystal's structure and ground state.", "r²SCAN can give a metal moments that are too large, or that the real one lacks, and can choose the wrong order."], "values": {"replaces": "Co", "heat_of_solution_from_its_element_eV": -0.07, "chemical_potential_of_the_replaced_atom_for_that_heat_from_its_element_eV": -0.61, "heat_of_solution_at_saturation_eV": 0.19, "change_of_volume_Å3_per_solute_atom": 0.6, "solute_moment_μB": 1.5}, "structure": {"cell": {"a": 6.351, "b": 3.86, "c": 7.017}, "sites": [["Hf", "4c", 0.0041, 0.25, 0.1941], ["Co", "4c", 0.1508, 0.25, 0.5649], ["Si", "4c", 0.2834, 0.25, 0.8924]], "relaxed_in": "r²SCAN", "starting_structure": "a calculated one from the Materials Project"}, "ground_state": {"method": "r²SCAN", "program": "dft", "energy_above_hull_meV_per_atom": 0, "magnetic_order": "ferromagnetic"}, "notes_on_the_results": {"notes": ["Its heat of solution on Co is −0.07 eV, counted from ferromagnetic bcc Fe (space group Im-3m), so dissolving it gives off heat. That is for the growth of the host that favours the solute most, with a chemical potential, counted from the element at 0 K, of −0.61 eV for Co, in equilibrium with solid Hf₂CoSi₂ (structure by analogy). The heat would be 0.86 eV on Hf and 0.94 eV on Si, in the growth that favours each. So those differences needn't be site preferences. The Fe prefers the site of Co to that of Si by 1.42 eV where the host is grown poorest in Co, the site of Co to that of Hf by 0.89 eV where it is poorest in Hf, and the site of Co to that of Si by 0.55 eV where it is poorest in Si. At saturation the heat on Co is 0.19 eV, with chemical potentials, counted from the elements at 0 K, of −0.16 eV for Fe and −0.52 eV for Co, in equilibrium with solid HfFeSi from our own calculations. That heat depends on how stable solid HfFeSi really is, for which only a predicted structure was used. The higher the heat at saturation, the less dissolves. r²SCAN puts the magnetic metal Fe too low in energy beside many of its compounds, so a heat that is counted from it may be some tenths of an eV too high, above all where the solute loses its moment.", "With the Fe on Co, relaxing moves the nearest atoms: 4 Si by 0.01 Å outwards on average; 3 Hf by 0.01 Å inwards. The Fe ends 0.03 Å off the site, and as nearest neighbours has 4 Si at 2.32 to 2.45 Å and 3 Hf at 2.74 to 2.78 Å. By the cell's stress and the host's bulk modulus, each atom of Fe would swell the crystal by 0.6 Å³, or 4% of a mean atom's volume. The Fe has a moment of 1.51 μB, along the host's. It changes the crystal's net moment by −0.28 μB.", "On Hf the Fe would change the volume by −7.1 Å³, has a moment of 2.92 μB along the host's, and has 6 Si at 2.62 to 3.35 Å, 6 Co at 2.79 to 3.01 Å and 4 Hf at 3.19 to 3.30 Å. On Si it would change the volume by +2.0 Å³, has a moment of 2.70 μB along the host's, and has 4 Co at 2.32 to 2.46 Å and 5 Hf at 2.74 Å.", "No site between the atoms was calculated. Each cell was relaxed again after the Fe had been pushed 0.3 Å off its place, so that no symmetry could hold it. That gained no more than 0.02 eV. A lower form may still have been missed. Zero-point motion and the entropy of vibrations are left out."]}, "run_times": {"this_property": ["Choice of a supercell: 2 s on 16 vCPUs (Intel Xeon).", "r²SCAN single point, 12 runs (spin-polarised): from 29 s (12 atoms, 864 k-points) to 7.4 min (48 atoms, 6×6×6 k-mesh) on 16 vCPUs (AMD EPYC), summing to 30 min.", "r²SCAN relaxation in a fixed cell, 10 runs (48 atoms, 3×3×3 k-mesh, spin-polarised): from 81 s (4 steps) to 3.4 min (6 steps) on 16 vCPUs (AMD EPYC), summing to 22 min.", "Together these used 14 vCPU-hours.", "Its runs, timed or not, include those on the perfect crystal, but not any shared ones behind its elements' energies and its competing phases."]}}